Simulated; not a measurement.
{"material": "amorphous SiO₂/largely crystalline HfO₂ with an oxide layer of 50% Hg and 50% Lu", "family": "dipole layers between amorphous silica and largely crystalline hafnia", "design": {"dopant": "Lu", "codopant": "Hg", "share": 50}, "added_cations_1e14_per_cm2": {"Hg": 3.63, "Lu": 3.63}, "method": "Learned potentials made this structure. NEP89 quenched the two films, and PET-MAD relaxed them, and then, with every mass set to 25 u, melted the middle of the stack at 5000 K, held it at 3200 K for 4.5 ps, cooled it to 1400 K in 9 ps and then to 100 K, and relaxed it. r²SCAN at 500 eV (PAW, Γ point, dipole correction) then relaxed it for up to 12 steps, towards 0.12 eV/Å. Atoms tagged 0 stayed where the potentials put them, and those tagged 2 moved as one body. The undoped stacks' and crystalline oxides' values were calculated beforehand in the DFT code, with the same PAW files. A threshold shift is the vacuum step of a blank, which is the same stack with a layer of HfO₂, less this stack's.", "check_against_measurements": "This method missed its check: for six elements, differences between mean shifts were 0.32 V off, where 0.25 was allowed and predicting no change gives 0.44. That supports a large change's direction, and not its size. The other quantities are unchecked. No measured shift was compared for Hg. No measured shift was compared for Lu.", "limits": "There is no silicon channel, gate metal or fixed charge, and the layer was put at the interface by hand. The potentials have no explicit long-range electrostatics. PET-MAD's energies favour large dipoles more than r²SCAN's do, so it probably exaggerates differences between layers. The slab's free faces can set its gap. The melt's height is fixed by an assumed volume for each oxide, which the added thickness mostly repeats.", "note": "This is one small glass. Its step scatters from glass to glass by 0.6 to 1.2 V, depending on the layer, so only the mean of many is a prediction. A state's shares are as the DFT code divides it among the atoms, and another division would give other shares.", "zero_of_the_shifts": "The blank only adds HfO₂ to HfO₂, which should shift nothing, yet its vacuum step lies 0.26 ± 0.05 V from that of the stack with no layer, for an unknown cause. So the zero of these shifts is unsure by about that much, and those from the blank were mostly more negative than the measured ones.", "r2SCAN": {"vacuum_step_hafnia_less_silica_eV": -1.869, "slab_gap_eV": 2.933, "highest_filled_state_shares": {"O": 0.83, "Si": 0.02, "Hf": 0.0, "Hg": 0.0, "Lu": 0.14}, "lowest_empty_state_shares": {"O": 0.49, "Si": 0.02, "Hf": 0.08, "Hg": 0.4, "Lu": 0.01}, "threshold_shift_V": 0.369, "largest_force_left_eV_per_angstrom": 0.112, "dopants": {"Hg": {"effective_coordination_number": 2.5, "oxygen_bond_angstrom": 2.092, "share_of_its_oxygens_on_Si": 0.6, "share_of_its_oxygens_on_Hf": 0.4}, "Lu": {"effective_coordination_number": 5.06, "oxygen_bond_angstrom": 2.186, "share_of_its_oxygens_on_Si": 0.72, "share_of_its_oxygens_on_Hf": 0.44}}, "Si_O_Si_bridges": 39, "oxygens_on_one_Si": 18, "O_O_bonds": 0}, "structure_from_the_learned_potentials": {"cell_angstrom": [10.5, 10.5, 29.0], "elements": "O Si O O O O Si O O O Si O O O Si O O Si O Si O Si O O O Si O Si Si O Si Si O O O O Si O O O O O Si O O O O O Si Si Si Si O O O O O O O O Si O O Si Si Si O O Si O Si O O Hf O Hf Hf Hf Hf O Hf O Hf Hf O O Hf O Hf O Hf O Hf O O Hf O O O Hf O Hf O O O O O O O O O O Hf O O O O O O O O O O O Hf Hf Hf O Hf O O Hf O O O O Hf O Hf O Hf O O O O O Hg Hg Lu O O O O Lu O Hg Lu O O Lu O Hg", "tags": "010100001001101001000101011101000010001111011110110101011011111010010011112211221221121212112222111112212221122121222111122212211112121112222121111111111111111111", "positions_angstrom": [[2.121, 7.28, 5.208], [6.28, 9.07, 9.94], [10.264, 1.556, 7.944], [7.358, 2.203, 16.708], [2.691, 8.242, 7.698], [8.355, 8.876, 6.763], [4.831, 10.38, 6.092], [0.05, 10.174, 5.983], [7.171, 7.788, 15.878], [6.27, 8.581, 8.331], [0.687, 0.964, 6.72], [4.5, 6.009, 16.125], [1.544, 2.786, 9.988], [10.127, 7.461, 5.58], [0.598, 6.281, 13.946], [0.096, 8.623, 7.995], [5.405, 4.219, 6.358], [5.491, 4.608, 9.946], [1.073, 3.748, 7.548], [0.381, 2.865, 8.703], [3.674, 9.359, 5.514], [8.467, 3.375, 10.495], [3.021, 3.514, 5.685], [9.2, 7.256, 17.743], [0.8, 4.905, 5.225], [4.808, 6.912, 11.812], [7.791, 5.474, 13.611], [6.539, 3.591, 16.529], [0.868, 6.426, 5.792], [4.092, 3.748, 10.054], [1.425, 3.586, 5.973], [3.498, 0.993, 8.315], [4.831, 1.484, 5.618], [4.603, 10.494, 7.685], [7.847, 9.015, 10.355], [6.742, 6.724, 6.601], [9.913, 8.779, 6.533], [4.023, 2.496, 7.917], [3.228, 0.978, 9.854], [3.948, 2.023, 11.852], [9.023, 4.301, 11.704], [6.924, 3.761, 9.996], [6.857, 8.356, 6.845], [3.2, 6.901, 11.582], [8.657, 2.863, 13.922], [9.56, 3.599, 9.294], [5.464, 5.518, 11.274], [1.055, 6.288, 7.411], [1.695, 7.396, 11.412], [8.872, 4.361, 13.331], [1.317, 7.613, 8.301], [6.216, 9.022, 16.336], [0.813, 2.128, 5.57], [10.298, 4.846, 14.044], [2.126, 0.716, 7.462], [6.135, 1.345, 19.015], [1.537, 0.874, 13.132], [6.137, 9.443, 5.849], [5.634, 0.026, 10.505], [1.321, 7.293, 9.858], [2.298, 9.912, 12.906], [8.758, 10.134, 14.083], [5.413, 8.02, 10.81], [5.452, 5.758, 6.972], [4.912, 0.623, 11.892], [3.242, 7.932, 6.18], [4.287, 6.706, 6.365], [6.013, 0.864, 13.03], [4.372, 2.923, 6.374], [5.309, 5.519, 8.578], [3.154, 2.51, 10.484], [3.808, 10.011, 12.378], [7.437, 4.956, 16.486], [7.998, 5.839, 18.252], [2.5, 3.362, 21.77], [4.25, 4.776, 22.256], [4.162, 5.948, 18.154], [9.687, 3.352, 19.637], [4.25, 10.023, 22.27], [6.004, 5.888, 21.976], [6.054, 8.162, 19.744], [9.499, 3.358, 21.774], [0.75, 4.773, 22.256], [2.49, 8.362, 19.579], [0.706, 6.526, 12.328], [2.5, 0.636, 21.974], [9.548, 8.289, 19.586], [4.249, 8.649, 23.742], [0.522, 0.462, 18.438], [7.746, 3.401, 23.729], [4.245, 0.466, 18.434], [5.567, 3.904, 17.836], [9.501, 2.107, 23.358], [2.499, 8.61, 21.786], [4.247, 3.404, 23.727], [0.751, 10.022, 22.27], [1.008, 2.314, 18.993], [7.893, 7.099, 19.994], [9.444, 9.698, 17.934], [2.157, 0.963, 15.359], [3.677, 1.108, 16.595], [7.752, 4.774, 22.26], [0.75, 6.208, 23.787], [7.684, 9.715, 19.966], [4.251, 0.965, 23.786], [5.997, 3.364, 21.772], [5.998, 8.611, 21.786], [0.734, 4.532, 20.215], [7.712, 4.194, 19.86], [0.751, 0.964, 23.788], [0.753, 3.402, 23.727], [0.799, 7.368, 19.662], [2.5, 7.355, 23.366], [4.3, 4.588, 20.093], [7.756, 6.208, 23.79], [9.5, 0.631, 21.979], [6.002, 0.636, 21.976], [2.676, 4.58, 17.942], [4.185, 7.213, 19.86], [9.582, 4.406, 17.956], [0.548, 9.869, 20.142], [9.502, 5.886, 21.972], [9.498, 8.607, 21.785], [4.25, 6.209, 23.786], [5.755, 3.179, 19.692], [7.749, 10.021, 22.272], [6.001, 2.112, 23.357], [4.355, 9.737, 20.106], [2.45, 3.595, 19.602], [9.143, 1.544, 18.966], [5.724, 3.606, 15.122], [2.501, 2.112, 23.356], [3.86, 2.101, 19.507], [2.499, 5.888, 21.971], [1.739, 2.953, 15.221], [2.056, 6.11, 14.623], [7.692, 0.421, 18.197], [7.751, 0.962, 23.792], [9.502, 7.354, 23.366], [0.75, 8.649, 23.742], [6.002, 7.357, 23.367], [2.392, 10.084, 18.396], [7.746, 8.648, 23.743], [2.956, 7.524, 17.667], [5.039, 7.052, 13.395], [0.612, 0.559, 16.406], [0.305, 3.903, 16.381], [3.513, 4.126, 15.307], [3.23, 7.685, 15.501], [7.326, 10.253, 16.226], [4.845, 9.062, 15.605], [8.624, 1.823, 11.024], [1.477, 8.948, 11.918], [9.175, 8.712, 15.829], [6.111, 6.635, 18.312], [10.297, 1.479, 12.14], [7.389, 1.324, 14.517], [5.907, 9.364, 17.976], [2.341, 9.507, 14.498], [6.296, 6.07, 14.804], [10.321, 7.464, 14.708], [8.279, 9.514, 12.224]]}, "structure_after_r2SCAN": {"cell_angstrom": [10.5, 10.5, 29.0], "elements": "O Si O O O O Si O O O Si O O O Si O O Si O Si O Si O O O Si O Si Si O Si Si O O O O Si O O O O O Si O O O O O Si Si Si Si O O O O O O O O Si O O Si Si Si O O Si O Si O O Hf O Hf Hf Hf Hf O Hf O Hf Hf O O Hf O Hf O Hf O Hf O O Hf O O O Hf O Hf O O O O O O O O O O Hf O O O O O O O O O O O Hf Hf Hf O Hf O O Hf O O O O Hf O Hf O Hf O O O O O Hg Hg Lu O O O O Lu O Hg Lu O O Lu O Hg", "tags": "010100001001101001000101011101000010001111011110110101011011111010010011112211221221121212112222111112212221122121222111122212211112121112222121111111111111111111", "positions_angstrom": [[2.121, 7.28, 5.208], [6.19, 9.055, 9.924], [10.264, 1.556, 7.944], [7.027, 2.217, 16.53], [2.691, 8.242, 7.698], [8.355, 8.876, 6.763], [4.831, 10.38, 6.092], [0.05, 10.174, 5.983], [6.944, 7.798, 15.721], [6.27, 8.581, 8.331], [0.687, 0.964, 6.72], [4.263, 6.036, 15.967], [1.511, 2.796, 9.996], [10.127, 7.461, 5.58], [0.463, 6.289, 13.881], [0.096, 8.623, 7.995], [5.405, 4.219, 6.358], [5.436, 4.627, 9.948], [1.073, 3.748, 7.548], [0.381, 2.865, 8.703], [3.674, 9.359, 5.514], [8.407, 3.389, 10.43], [3.021, 3.514, 5.685], [8.92, 7.234, 17.605], [0.8, 4.905, 5.225], [4.646, 6.945, 11.743], [7.61, 5.479, 13.486], [6.218, 3.606, 16.354], [0.868, 6.426, 5.792], [4.037, 3.768, 10.04], [1.425, 3.586, 5.973], [3.498, 0.993, 8.315], [4.831, 1.484, 5.618], [4.603, 10.494, 7.685], [7.731, 8.89, 10.406], [6.742, 6.724, 6.601], [9.913, 8.779, 6.533], [4.023, 2.496, 7.917], [3.196, 0.991, 9.848], [3.912, 2.043, 11.84], [8.968, 4.306, 11.639], [6.863, 3.79, 9.98], [6.857, 8.356, 6.845], [3.032, 6.87, 11.589], [8.511, 2.898, 13.848], [9.536, 3.591, 9.262], [5.354, 5.554, 11.265], [1.055, 6.288, 7.411], [1.548, 7.414, 11.38], [8.721, 4.386, 13.247], [1.317, 7.613, 8.301], [5.981, 9.024, 16.178], [0.813, 2.128, 5.57], [10.109, 4.903, 13.993], [2.126, 0.716, 7.462], [5.828, 1.347, 18.851], [1.423, 0.937, 12.968], [6.137, 9.443, 5.849], [5.591, 0.032, 10.463], [1.235, 7.235, 9.831], [2.173, 9.967, 12.764], [8.71, 10.143, 14.038], [5.192, 8.04, 10.696], [5.452, 5.758, 6.972], [4.836, 0.613, 11.836], [3.242, 7.932, 6.18], [4.287, 6.706, 6.365], [5.928, 0.798, 12.986], [4.372, 2.923, 6.374], [5.309, 5.519, 8.578], [3.114, 2.523, 10.475], [3.692, 10.026, 12.272], [7.144, 4.948, 16.352], [7.692, 5.833, 18.11], [2.171, 3.342, 21.592], [3.921, 4.756, 22.078], [3.858, 5.939, 17.951], [9.371, 3.338, 19.461], [3.92, 10.003, 22.091], [5.675, 5.868, 21.798], [5.734, 8.137, 19.572], [9.17, 3.338, 21.596], [0.42, 4.753, 22.078], [2.195, 8.358, 19.392], [0.49, 6.617, 12.279], [2.17, 0.616, 21.795], [9.252, 8.275, 19.435], [3.92, 8.629, 23.563], [0.22, 0.46, 18.278], [7.417, 3.38, 23.551], [3.941, 0.467, 18.258], [5.239, 3.9, 17.656], [9.172, 2.087, 23.18], [2.17, 8.59, 21.608], [3.917, 3.384, 23.549], [0.422, 10.001, 22.091], [0.693, 2.318, 18.808], [7.584, 7.096, 19.839], [9.152, 9.68, 17.81], [1.856, 0.978, 15.219], [3.378, 1.134, 16.44], [7.423, 4.754, 22.081], [0.42, 6.188, 23.609], [7.367, 9.717, 19.829], [3.921, 0.945, 23.608], [5.668, 3.343, 21.594], [5.668, 8.591, 21.608], [0.414, 4.519, 20.041], [7.391, 4.201, 19.699], [0.421, 0.944, 23.61], [0.424, 3.382, 23.549], [0.503, 7.368, 19.502], [2.171, 7.335, 23.187], [3.974, 4.58, 19.918], [7.426, 6.187, 23.612], [9.17, 0.61, 21.8], [5.673, 0.616, 21.798], [2.371, 4.568, 17.75], [3.867, 7.197, 19.685], [9.268, 4.409, 17.807], [0.232, 9.867, 19.98], [9.172, 5.866, 21.794], [9.169, 8.587, 21.607], [3.921, 6.189, 23.607], [5.423, 3.177, 19.51], [7.419, 10.001, 22.093], [5.671, 2.092, 23.179], [4.04, 9.723, 19.925], [2.128, 3.6, 19.414], [8.842, 1.532, 18.798], [5.427, 3.692, 14.932], [2.172, 2.092, 23.177], [3.542, 2.103, 19.312], [2.17, 5.868, 21.793], [1.45, 2.961, 15.085], [1.956, 6.031, 14.435], [7.388, 0.399, 18.076], [7.421, 0.942, 23.613], [9.172, 7.334, 23.187], [0.421, 8.629, 23.563], [5.673, 7.337, 23.189], [2.088, 10.092, 18.241], [7.416, 8.628, 23.565], [2.661, 7.536, 17.481], [4.881, 7.166, 13.313], [0.319, 0.493, 16.248], [0.036, 3.924, 16.262], [3.273, 4.082, 15.033], [3.013, 7.705, 15.326], [7.097, 10.246, 16.097], [4.603, 9.108, 15.463], [8.492, 1.83, 10.945], [1.356, 8.995, 11.783], [8.992, 8.691, 15.755], [5.807, 6.621, 18.159], [10.169, 1.489, 12.016], [7.305, 1.306, 14.429], [5.65, 9.346, 17.817], [2.148, 9.549, 14.343], [6.081, 6.07, 14.664], [10.316, 7.486, 14.741], [8.21, 9.472, 12.221]]}, "run_times": ["melt and quench of 2 cells with the learned potential PET-MAD, 64 runs (162 atoms): 2,402 to 5,779 s each on 4 vCPUs (AMD EPYC, Intel Xeon).", "r²SCAN relaxation, 122 runs (162 atoms): 155 to 1,559 s each on 16 vCPUs (AMD EPYC, Intel Xeon).", "HSE06 single point, 3 runs (162 atoms): 502 to 911 s each on 16 vCPUs (AMD EPYC, Intel Xeon)."]}